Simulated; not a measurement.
{"formula": "BaCoRhGe2", "space_group": "I-4m2", "property": "magnetic ground state among collinear orders", "method": {"name": "r²SCAN", "program": "dft", "known_error": "On metals of V to Ni other than oxides and halides in our tests, it told rightly whether a magnet has a net moment or is an antiferromagnet in 82 of 96, made strong magnets' net moments 14% too large on average, and gave moments to 13 of 22 that have no magnetic order. Its competing phases and elements may have used any of our builds. Put on one zero, their energies agreed within 0.13 meV per atom in nine of ten, but about one magnetic run in fifty ended in another state."}, "notes": ["The moments are spins alone, and a site's is that within a sphere whose radius is about 0.4 of its atom's shortest bond.", "r²SCAN puts the magnetic metals Cr, Fe and Co too low in energy beside many of their compounds, so one that has been made can seem unstable, most of all where that element is among its competing phases.", "Plain r²SCAN's moments in the antiferromagnetic metals that we tested were about right where the measured ones are large, but 1 to 2 μB too high where those are about 2 μB or less. Plain r²SCAN also gives moments, small or large, to many metals that have no magnetic order."], "caution": "Some of these results are doubtful; see the notes after them.", "values": {"magnetic_order": "antiferromagnetic", "kind_of_order_is_decided_in_this_method": false, "net_moment_μB_per_formula_unit": 0.0, "site_moments_μB": {"Co": [0.47, -0.47]}, "list_of_orders": [{"order": "the ground state's order (spins opposed in half of the Co–Co pairs at 4.09 Å)", "energy_meV_per_magnetic_atom": -1.6}, {"order": "spins opposed in all of the Co–Co pairs at 4.09 Å (0.3 μB on Co)", "energy_meV_per_magnetic_atom": -0.3}, {"order": "no moments", "energy_meV_per_magnetic_atom": 0}]}, "structure": {"cell": {"a": 4.089, "c": 12.309}, "sites": [["Ba", "2a", 0, 0, 0], ["Co", "2c", 0, 0.5, 0.25], ["Rh", "2d", 0, 0.5, 0.75], ["Ge", "4e", 0, 0, 0.3484]], "relaxed_in": "r²SCAN", "starting_structure": "a calculated one from the Open Quantum Materials Database"}, "ground_state": {"method": "r²SCAN", "program": "dft", "energy_above_hull_meV_per_atom": 56}, "notes_on_the_results": {"notes": ["By their coarse meshes of k-points, the list's energies can be several meV off.", "The magnetic order is undecided, since the lowest states are too close to rank with confidence. The values are for one of them. Spins are opposed in half of the Co–Co pairs at 4.09 Å and in all at 5.78 Å. The spins form alternating (101) layers, 3.9 Å apart. Only some starts reach its moments, and DFT often gives such a metal moments that the real one lacks, so this one's may not be real.", "This is the lowest state found from seven collinear starts. The list's distances and energies, per Co, are from rougher runs with fewer k-points, on the structure relaxed from parallel spins. With the full k-points, and relaxed only where that promised a gain, this state lies 1.0 meV per Co below the state without moments. Relaxing this order promised next to no gain, so its structure is the one to which the parallel start relaxed."]}}